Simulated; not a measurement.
{"formula": "Ca6ZrSe8", "space_group": "Fm-3m", "property": "surface energy and band edges", "of": {"face": "(1 1 0)", "termination": "half a plane of Se, with half a plane of Ca at 0.14 Å, half a plane of Se at 0.28 Å and Ca2ZrSe4 at 2.21 Å beneath it as cut"}, "method": {"name": "r²SCAN+rVV10 on a slab, with HSE06 for the band edges that are marked so", "program": "dft", "known_error": "In our tests on ten faces, ionisation energies were on average 0.4 eV off in HSE06 and 0.8 in r²SCAN, and up to 1.1 and 1.7 too low (MgO), and seven faces' affinities 0.3 and 0.4 eV off on average, and up to 0.9 and 1.2; the surface energy is untested."}, "notes": ["The band edges are the crystal's own, and leave out the face's states in the gap.", "The cut isn't flat, but goes round some atoms.", "The cut breaks 12.4 Ca–Se (2.93 to 2.94 Å) and 2.1 Zr–Se (2.73 Å) bonds per nm², for the two new faces together.", "The slab is bare and stoichiometric. A learned potential (PET-OMat) chose its cut and starting positions, from which r²SCAN+rVV10 relaxed it, with its middle held. A reconstruction may have been missed.", "The remaining notes are on the crystal's structure and ground state.", "The gap in r²SCAN+rVV10 is typically 20 to 30% too narrow, by our tests."], "values": {"surface_energy_J_per_m2": 0.81, "ionisation_energy_eV": 5.15, "electron_affinity_eV": 3.17, "ionisation_energy_hse06_eV": 5.42, "electron_affinity_hse06_eV": 2.92, "gap_at_face_eV": 1.7, "filled_surface_states_above_valence_top_eV": 0.29, "tensile_surface_stress_averaged_over_directions_N_per_m": 0.3, "outer_atoms_move_out_from_slab_middle_A": {"Se": 0.05}}, "structure": {"cell": {"a": 11.72}, "sites": [["Ca", "24d", 0, 0.25, 0.25], ["Zr", "4a", 0, 0, 0], ["Se", "8c", 0.25, 0.25, 0.25], ["Se", "24e", 0.2331, 0, 0]], "relaxed_in": "r²SCAN+rVV10", "starting_structure": "a calculated one, made by putting other elements into a structure from the Materials Project or the Crystallography Open Database and relaxing it with the learned potential PET-OMat", "slab": {"atoms": 75, "thickness_A": 20.7, "surface_cell": {"a": 8.29, "b": 11.72, "gamma": 90.0}}}, "ground_state": {"method": "r²SCAN+rVV10", "program": "dft", "energy_above_hull_meV_per_atom": 12, "magnetic_order": "none"}, "run_times": {"this_property": ["The learned potential PET-OMat, first guess at the structure, which DFT may not use (15 atoms): 9 s on 4 vCPUs (AMD EPYC).", "The learned potential PET-OMat, screening and relaxations of candidate slabs, 4 runs (at most 128 atoms): from 68 s (1 face) to 2.1 min (7 faces) on 16 vCPUs, summing to 6.5 min.", "r²SCAN+rVV10 single point, 18 runs: from 12 s (45 atoms, 9 k-points, cell with vacuum) to 5.9 min (75 atoms, 28 k-points, cell with vacuum) on 16 vCPUs, summing to 25 min.", "r²SCAN+rVV10 single point, 6 runs: from 13 s (15 atoms, 36 k-points) to 42 s (30 atoms, 9 k-points, cell with vacuum) on 4 vCPUs (Intel Xeon), summing to 3.0 min.", "r²SCAN+rVV10 relaxation in a fixed cell, 8 runs (4 k-points, cell with vacuum): from 17 s (30 atoms, 4 steps) to 2.5 min (90 atoms, 6 steps) on 16 vCPUs, summing to 7.4 min.", "r²SCAN+rVV10 single point with band energies, 4 runs (cell with vacuum): from 31 s (45 atoms, 9 k-points, bands at 10 k-points) to 5.0 min (90 atoms, 4 k-points, bands at 10 k-points) on 16 vCPUs, summing to 11 min.", "r²SCAN+rVV10 single point with band energies, 2 runs (15 atoms, bands at 1 k-point): 8 s (3×3×3 k-mesh) and 12 s (16 k-points) on 4 vCPUs (Intel Xeon).", "HSE06 single point, 5 runs: from 21 s (15 atoms, 3×3×3 k-mesh) to 3.3 min (60 atoms, 2 k-points, cell with vacuum) on 16 vCPUs, summing to 8.3 min.", "Together these used 16 vCPU-hours.", "These runs were for 6 cuts of its faces together."]}}